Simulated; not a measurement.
{"formula": "PtZn2Al6", "space_group": "Immm", "property": "surface energy and work function", "of": {"face": "(1 0 0)", "termination": "PtZn2Al6, with PtZn2Al6 at 2.08 Å beneath it as cut"}, "method": {"name": "r²SCAN on a slab", "program": "dft", "known_error": "In our r²SCAN tests, work functions were 0.2 eV too low on average and up to 0.7 (37 faces of 16 crystals), and five elements' mean surface energies within 21% of measurement; compounds' are untested."}, "notes": ["The surface stress is rough: in our test on one face of a metal, it went from 0.8 to 1.9 N/m with the mesh and the thickness.", "The cut breaks 16.2 Al–Al (2.93 to 2.98 Å), 10.8 Zn–Al (2.56 Å) and 5.4 Pt–Al (2.55 Å) bonds per nm², for the two new faces together.", "The slab is bare and stoichiometric. A learned potential (PET-OMat) chose its cut and starting positions, from which r²SCAN relaxed it. A reconstruction may have been missed, and no other thickness was tried.", "The values leave out spin–orbit coupling."], "values": {"surface_energy_J_per_m2": 1.29, "work_function_eV": 4.5, "tensile_surface_stress_averaged_over_directions_N_per_m": 1.5, "outer_atoms_move_out_from_slab_middle_A": {"Pt": -0.1, "Al": {"least": -0.07, "greatest": 0.03}, "Zn": 0.11}}, "structure": {"cell": {"a": 4.166, "b": 5.91, "c": 12.523}, "sites": [["Pt", "2a", 0, 0, 0], ["Zn", "4i", 0, 0, 0.3324], ["Al", "4h", 0, 0.2524, 0.5], ["Al", "8l", 0, 0.2485, 0.1646]], "relaxed_in": "r²SCAN", "starting_structure": "a guess, made by putting other elements into another crystal's structure, and relaxing or resizing it with learned potentials", "slab": {"atoms": 45, "thickness_A": 10.4, "surface_cell": {"a": 5.91, "b": 12.52, "gamma": 90.0}}}, "ground_state": {"method": "r²SCAN", "program": "dft", "energy_above_hull_meV_per_atom": 0, "magnetic_order": "none"}, "run_times": {"this_property": ["The learned potential PET-OMat, first guess at the structure, which DFT may not use (9 atoms): 10 s on 4 vCPUs (Intel Xeon).", "The learned potential PET-OMat, screening and relaxations of candidate slabs, 4 runs (at most 112 atoms): from 35 s (1 face) to 6.2 min (14 faces) on 16 vCPUs, summing to 9.9 min.", "r²SCAN relaxation in a fixed cell, 3 runs (cell with vacuum): from 16 s (27 atoms, 63 k-points, 4 steps) to 65 s (54 atoms, 25 k-points, 5 steps) on 16 vCPUs (AMD EPYC), summing to 1.7 min.", "r²SCAN single point, 6 runs: from 20 s (27 atoms, 130 k-points, cell with vacuum) to 2.1 min (54 atoms, 56 k-points, cell with vacuum) on 16 vCPUs, summing to 5.2 min.", "Together these used 4.5 vCPU-hours.", "These runs were for 3 cuts of its faces together."]}}